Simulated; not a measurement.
{"formula": "Mo3Ir", "space_group": "Pm-3n", "property": "relaxed structure and formation energy", "method": {"name": "r²SCAN", "program": "our DFT code", "known_error": "On alloys and other crystals with few anions or none in our tests, it missed measured formation enthalpies by 0.05 eV per atom and volumes by 1.5% on average."}, "notes": ["A learned potential took the relaxation's first steps, and DFT finished it. No distortion of lower symmetry was looked for, except any that an order of spins or orbitals brings, so the crystal may be unstable against one.", "The values with spin–orbit coupling rest on a further run, with no atom moved. All the others leave it out. In our tests on six compounds, our DFT code and VASP differed by 0.01 eV per atom on average in the coupling's effect on the formation energy.", "The hull is built from a list of measured and predicted phases of these elements, in the same method. Most of those were relaxed by a learned potential and then loosely by DFT, which in a few left the potential's cell as it was.", "In our tests the cohesive energies of 22 transition metals missed by 0.4 eV per atom on average, and a compound carries its elements' errors in proportion.", "The states at the Fermi level are averaged over about 0.1 eV.", "The formation energy is relative to bcc Mo and fcc Ir.", "Our list of phases has no other structure of this formula, so none was compared."], "structure": {"cell": {"a": 4.967}, "sites": [["Mo", "6c", 0.25, 0, 0.5], ["Ir", "2a", 0, 0, 0]], "relaxed_in": "r²SCAN", "before_relaxation": {"source": "a calculated one from the Materials Project", "space_group": "Pm-3n", "cell": {"a": 5.003}, "sites": [["Mo", "6c", 0.25, 0, 0.5], ["Ir", "2a", 0, 0, 0]]}}, "values": {"formation_energy_eV_per_atom": -0.095, "energy_above_hull_meV_per_atom": 75, "cohesive_energy_eV_per_atom": 6.1, "band_gap_eV": 0.0, "states_at_fermi_level_per_eV_per_atom": 1.1, "unenhanced_sommerfeld_coefficient_mJ_per_K2_per_mol_of_atoms": 2.59, "density_g_per_cm3": 13.01, "volume_Å3_per_atom": 15.32, "magnetic_order": "none", "formation_energy_with_spin_orbit_eV_per_atom": -0.106, "band_gap_with_spin_orbit_eV": 0.0, "states_at_fermi_level_with_spin_orbit_per_eV_per_atom": 1.03, "dimensions_of_bonding": 3, "is_polar": false, "nearest_neighbours_Å": {"Mo–Mo": 2.48, "Mo–Ir": 2.78}, "neighbours": {"Mo": "10 Mo (2 at 2.48 and 8 at 3.04 Å) and 4 Ir at 2.78 Å", "Ir": "12 Mo at 2.78 Å [icosahedron]"}, "lowest_mixture_of_other_formulas": [{"formula": "MoIr", "space_group": "Pmma", "share_of_atoms": 0.5, "formation_energy_eV_per_atom": -0.34, "structure_is_from": "the Materials Project"}, {"formula": "Mo", "share_of_atoms": 0.5}], "energy_above_that_mixture_meV_per_atom": 75}, "measured": ["The measured superconducting critical temperature is 9.1 K (quoted by Rambabu et al., Journal of Physics and Chemistry of Solids, 2021).", "Measured: band gap 0 eV (a metal, no gap)."], "notes_on_the_results": {"notes": ["The relaxed crystal is itself among the listed phases, one from the Materials Project, and the Materials Project or the COD lists a sample in its space group.", "No lower state came from starting with parallel or opposed spins."]}, "run_times": {"relaxation_and_ground_state": ["Our DFT code, r²SCAN single point, 13 runs: from 4 s (8 atoms, 256 k-points, light settings) to 83 s (8 atoms, 256 k-points, spin-polarised, light settings) on 4 vCPUs, summing to 6.5 min.", "Our DFT code, r²SCAN single point (16 atoms, 128 k-points, spin-polarised, light settings): 16 s on 16 vCPUs (AMD EPYC).", "Our DFT code, r²SCAN relaxation (8 atoms, 500 k-points, 4 steps): 59 s on 4 vCPUs (Intel Xeon).", "Our DFT code, r²SCAN single point with band energies (8 atoms, 500 k-points, bands at 100 k-points): 24 s on 4 vCPUs (Intel Xeon).", "Our DFT code, r²SCAN single point with density of states (8 atoms, 128 k-points, 1,024-point k-mesh for the density of states): 7 s on 4 vCPUs (Intel Xeon 6975P-C).", "Our DFT code, r²SCAN+SOC single point with density of states (8 atoms, 128 k-points, 1,024-point k-mesh for the density of states): 57 s on 4 vCPUs (Intel Xeon 6975P-C).", "Together these used 40 vCPU-minutes."]}}